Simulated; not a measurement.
{"formula": "VFePd4", "space_group": "P4/mmm", "property": "altermagnetism and spin splitting", "method": {"name": "r²SCAN", "program": "dft", "known_error": "Its classing of a given order agreed with a second analysis for all 137 antiferromagnets in our tests, so it is as sure as the calculated order and structure."}, "notes": ["The remaining notes are on the crystal's structure and ground state.", "r²SCAN puts the magnetic metals Cr, Fe and Co too low in energy beside many of their compounds, so one that has been made can seem unstable, most of all where that element is among its competing phases.", "r²SCAN can give a metal moments that are too large, or that the real one lacks, and can choose the wrong order."], "caution": "The crystal's structure or ground state is in some doubt; see the notes after the results.", "values": {"is_altermagnet": false, "largest_spin_moment_within_a_sphere_μB": 3.35}, "structure": {"cell": {"a": 2.752, "c": 11.384}, "sites": [["V", "1a", 0, 0, 0], ["Fe", "1d", 0.5, 0.5, 0.5], ["Pd", "2g", 0, 0, 0.344], ["Pd", "2h", 0.5, 0.5, 0.1616]], "relaxed_in": "r²SCAN", "starting_structure": "a calculated one from the Alexandria database"}, "ground_state": {"method": "r²SCAN", "program": "dft", "energy_above_hull_meV_per_atom": 32, "magnetic_order": "antiferromagnetic"}, "notes_on_the_results": {"notes": ["In the calculated order, spins are opposed in half of the V–V pairs at 2.75 Å and in none of the Fe–Fe pairs at 3.89 Å. The real crystal's pattern can be another.", "It isn't an altermagnet, since a translation takes one spin's atoms to the other's, which makes the two spins' bands the same at every k-point. None of the orders that were searched is one.", "The remaining notes are on the crystal's structure and ground state.", "In its magnetic order, a distortion strains the crystal by up to 0.4%, which is averaged out in the structure that is given."]}}